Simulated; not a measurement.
{"formula": "YHf2Cu6", "space_group": "P6/mmm", "property": "optical response and colour of a metal", "method": {"name": "r²SCAN", "program": "dft", "known_error": "In our tests on 21 metals, its reflectance near 633 nm missed the measured one by 4 percentage points in the median, but by 19 to 28 in copper, TiN and AuAl₂, and in an earlier test by 38 in VN."}, "notes": ["The spectrum is that of independent particles, without local fields or spin–orbit coupling. The free electrons' damping isn't calculated, but taken as 0.1 eV. The transitions between bands are smeared by 0.1 eV, and their lifetimes, which would smooth peaks and dips, are left out.", "A reflectance is a flat surface's at normal incidence, and the colour is that of its mirror reflection in daylight. They and ε are means over polarisations. The film is free-standing and has that mean ε, and the sunlight is AM1.5G. The sphere is far smaller than the wavelength, and a value for a range is a mean over photon energy.", "r²SCAN puts the filled d bands of Cu too high, so any transitions from them begin too low, in a true metal by some tenths of an eV.", "The lowest plasmon is taken as the first energy at which ε₁ rises through zero with an ε₂ under 2, or under 5 if that zero is sharp. The strongest peak of energy loss can lie far higher. Over 8 eV ε₁ often grazes zero, so the plasmon can be many eV wide, and another zero could have counted. Its energy hasn't been tested against measurement."], "structure": {"cell": {"a": 7.325, "c": 3.042}, "sites": [["Y", "1a", 0, 0, 0], ["Hf", "2c", "1/3", "2/3", 0], ["Cu", "6k", 0.3378, 0, 0.5]], "relaxed_in": "r²SCAN", "starting_structure": "a calculated one from the Alexandria database"}, "values": {"unscreened_plasma_energy_of_free_electrons_eV": 4.58, "least_unscreened_plasma_energy_over_polarisations_eV": 4.41, "polarisation_of_plasmon_and_onset": "none, as they are those of the mean ε", "lowest_plasmon_eV": 13.75, "interband_onset_eV": null, "reflectance_percent": {"450 nm": 47, "550 nm": 65, "633 nm": 70, "650 nm": 69}, "permittivity_at_633_nm": {"ε1": -14, "ε2": 20}, "interband_ε2": {"0.5 eV": 91, "0.75 eV": 62, "1 eV": 42, "1.25 eV": 39, "1.5 eV": 24, "2 eV": 18, "3 eV": 9.5, "5 eV": 5.6}, "plasmonic_quality_−ε1/ε2_at_633_nm": 0.73, "colour_CIELAB": {"L*": 84, "a*": 0, "b*": 16, "C*": 16}, "sunlight_absorbed_by_an_opaque_piece_percent": 33, "daylight_through_a_10_nm_film_percent": 30, "width_of_hyperbolic_range_eV": 0.0, "absorption_of_a_small_sphere_in_water_um2_per_um3": {"400 to 700 nm": 22, "700 to 1350 nm": 4.2}, "mean_interband_ε2_from_800_to_2500_nm": 48}, "ground_state": {"method": "r²SCAN", "program": "dft", "energy_above_hull_meV_per_atom": 82, "magnetic_order": "none"}, "notes_on_the_results": {"notes": ["The free electrons' plasma energy is 4.58 eV (4.7 across c and 4.4 along c). The mean ε₁ first rises through zero at 6.46 eV, but with an ε₂ of 5.2 that is too damped to count as a plasmon. The lowest zero that is sharp, or has little loss, is the plasmon at 13.75 eV.", "Up to 8 eV, the mean ε₂ of the transitions between bands has a local peak of 6.3 at 7.2 eV. It is already over 1 at 0.3 eV, the lowest energy that is looked at, so no onset is given. A clear window, in which it stays under 1 just above the plasmon, is looked for only where the plasmon lies under 5 eV.", "At 633 nm, depending on the polarisation, it reflects 67% across c and 74% along c, a contrast of 7 points.", "Between 0.5 and 5 eV, a small sphere of it in water absorbs with its most prominent peak at 2.48 eV, where its cross-section for each volume is 31 μm² per μm³ and ε is −2.5 + 6.7i for the polarisation that absorbs most. By 5 eV that cross-section has risen further, to 89. The sphere's plasmon needs ε₁ near −3.5 and a small ε₂.", "From 5.49 eV to 7.04 eV, ε₁ is negative for one polarisation and positive for another, and that is the widest of several such stretches. But to count as hyperbolic it has to be larger in size than ε₂ in both, and no such range is 0.05 eV wide. Within that stretch it comes nearest at 5.84 eV, where ε is 1.1 + 5.1i across c and −2.2 + 5.8i along c."]}, "run_times": {"this_property": ["r²SCAN single point with independent-particle optics (9 atoms, 504 k-points, 149 bands, k·p interpolation between the k-points): 88 s on 4 vCPUs (Intel Xeon)."]}}